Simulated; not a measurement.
{"formula": "Tl3Bi2NpS6", "space_group": "C2/m", "property": "magnetic ordering temperature, exchange couplings and magnons", "method": {"name": "r²SCAN+rVV10 fit to collinear orders' energies, with a classical Monte Carlo", "program": "The DFT code and UppASD 6.0.2", "known_error": "Our tests had too few crystals with such spins to give its error."}, "notes": ["These values belong to the calculated collinear order, which may well not be the real one, and another order would have others.", "The couplings are from the energies of collinear orders, with the relaxed crystal held. 10 runs were made, in cells of up to 24 atoms. The k-meshes have 30 to 32 points.", "The Curie–Weiss temperature is much rougher than an ordering temperature, and can have the wrong sign where couplings compete.", "With the same couplings, quantum spins S would have mean-field and Curie–Weiss temperatures (S + 1)/S times as large as these classical ones.", "The remaining notes are on the crystal's structure and ground state.", "A partly filled 5f shell has several states in r²SCAN, and a calculation can end in one that is up to 0.1 eV per atom above the lowest, with another gap and another ranking of the magnetic orders.", "The ground state's moments on neptunium are the spins alone, without the orbital moments that spin–orbit coupling brings. The real moments on neptunium, and their order, may be quite different, or they may vanish.", "r²SCAN puts the filled 5f levels of neptunium too high and the empty ones too low, so the real gap may be much wider than r²SCAN's.", "The ground state's two gaps alone don't show whether spin–orbit coupling has inverted the bands.", "With spin–orbit coupling a gap in r²SCAN+rVV10 is usually too narrow, unless the bands are inverted, so it needn't be nearer the real one than the gap without.", "r²SCAN+rVV10 can choose the wrong magnetic order, or give one to a crystal that really has none."], "caution": "Some of these results are doubtful; see the notes after them.", "values": {"neel_temperature_K": null}, "structure": {"cell": {"a": 7.147, "b": 12.285, "c": 7.735, "beta": 107.63}, "sites": [["Tl", "2a", 0, 0, 0], ["Tl", "4g", 0, 0.3332, 0], ["Bi", "4h", 0, 0.1666, 0.5], ["Np", "2d", 0, 0.5, 0.5], ["S", "4i", 0.2357, 0, 0.7074], ["S", "8j", 0.2368, 0.3345, 0.71]], "relaxed_in": "r²SCAN+rVV10", "starting_structure": "a calculated one from the Alexandria database"}, "ground_state": {"method": "r²SCAN+rVV10", "program": "dft", "energy_above_hull_meV_per_atom": 10, "magnetic_order": "antiferromagnetic", "kind_of_order_is_decided_in_this_method": false}, "notes_on_the_results": {"notes": ["The fit is too poor for any of the figures below to be given as a value. Such a misfit comes from couplings of more than two spins, from orbitals that are filled differently in different orders, or from longer couplings than could be fitted.", "They are fitted to E = −Σ J e·e over pairs of unit vectors, so a positive J favours parallel spins. There are 4 couplings, out to 8.8 Å, which take in those of longer bonds. Of the couplings, 1 is too small to tell from none, and taken as none. The fit misses the energies by 0.17 meV per spin, where those energies span 1.2 meV per spin. The spins are Np 4.0 μB, by the orders' net moments. Spin–orbit coupling is left out, and the functional describes the f moments of Np badly, so what follows may be far from the truth.", "The chief couplings in meV, each with the first atom's number of such neighbours and how their spins lie: Np–Np −0.12 (4 at 7.11 Å, half opposed), −0.27 (2 at 7.15 Å, opposed), −0.18 (2 at 7.74 Å, parallel).", "All of one atom's couplings add up to: Np +0.18 meV. In such a sum each counts as positive where it favours this order. In the model, parallel spins lie 0.78 meV per spin above this order, with the structure held.", "Cooled in UppASD, the model ends in a spiral or canted state, 0.38 meV per spin below this order. That gain is 80.7% of the cooled state's energy. In that state the Np–Np pairs at 7.11 Å that are parallel in this order have a mean cosine of −0.22, and the Np–Np pairs at 7.74 Å that are parallel in this order have a mean cosine of −1.00.", "In a classical Monte Carlo (UppASD) the cooled state orders at 2.0 K, against 3.7 K in mean field. That state isn't the collinear order that was calculated. The Curie–Weiss temperature is −5.3 K for these classical spins.", "The remaining notes are on the crystal's structure and ground state.", "The magnetic order is undecided, since the lowest states are too close to rank with confidence."]}, "run_times": {"this_property": ["r²SCAN+rVV10 single point, 10 runs (24 atoms, spin-polarised): from 2.2 min to 5.1 min (both of those: 32 k-points) on 16 vCPUs (Intel Xeon), summing to 33 min.", "UppASD, classical Heisenberg Monte Carlo temperature scan with the model's ground state (2 spins and 8 couplings per cell, supercells of some thousands of spins): 27 s on 16 vCPUs (Intel Xeon).", "Together these used 8.9 vCPU-hours."]}}